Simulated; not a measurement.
{"formula": "Y4Mg3Mn2", "space_group": "P2/m", "property": "Bader charges", "method": {"name": "r²SCAN, with Bader's analysis of the density", "program": "our DFT code", "known_error": "In our tests on over 100 crystals, our DFT code's and VASP's mean charges of an element differed by 0.01 e in the median, and by about 0.3 e at most, in perchlorates, where our DFT code's match a calculation with all the electrons."}, "notes": ["Sites are numbered by element in the order of the structure's list, and are given only where an element's atoms differ by 0.05 e or more.", "A Bader charge is not an oxidation state: in a salt it's usually smaller, and in an alloy it also counts how the atoms share the space.", "Our own script averages the atoms' charges, and gives any maximum of the density on a bond between two like atoms of a non-metal or metalloid to those atoms.", "Electrons between the atoms, as in an electride, count as an atom's unless the density has a maximum there.", "The remaining notes are on the crystal's structure and ground state.", "r²SCAN can give a metal moments that are too large, or that the real one lacks, and can choose the wrong order."], "caution": "The crystal's structure or ground state is in some doubt; see the notes after the results.", "structure": {"cell": {"a": 7.765, "b": 3.51, "c": 8.766, "beta": 104.45}, "sites": [["Y", "2m", 0.0534, 0, 0.7038], ["Y", "2m", 0.3872, 0, 0.1984], ["Mg", "1b", 0, 0.5, 0], ["Mg", "2n", 0.3066, 0.5, 0.5226], ["Mn", "2n", 0.3374, 0.5, 0.8979]], "relaxed_in": "r²SCAN", "starting_structure": "a calculated one from the Open Quantum Materials Database"}, "values": {"mean_charges_e": {"Y": 1.07, "Mg": -0.09, "Mn": -2.01}, "charges_of_unlike_sites_e": {"Y1": 0.94, "Y2": 1.2, "Mg1": 0.36, "Mg2": -0.32}, "mean_basin_volumes_Å3": {"Y": 22.3, "Mg": 24.4, "Mn": 34.6}}, "ground_state": {"method": "r²SCAN", "program": "our DFT code", "energy_above_hull_meV_per_atom": 63, "magnetic_order": "antiferromagnetic", "kind_of_order_is_decided_in_this_method": false}, "notes_on_the_results": {"notes": ["The remaining notes are on the crystal's structure and ground state.", "The magnetic order is undecided, since the lowest states are too close to rank with confidence."]}, "run_times": {"this_property": ["Our DFT code, r²SCAN single point with Bader charges (18 atoms, 192 k-points, spin-polarised): 3.1 min on 16 vCPUs (Intel Xeon)."]}}